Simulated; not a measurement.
{"formula": "Ti4Ge3Si", "space_group": "P2_1/m", "property": "dilute substitutional solute", "of": {"solute": "Ga"}, "method": {"name": "r²SCAN supercell, relaxed in a fixed cell and corrected for its strain", "program": "dft", "known_error": "In pure non-magnetic metals, plain r²SCAN missed 22 measured heats of solution by 0.13 eV on average and up to 0.5, 32 changes of volume by 0.6 Å³ and up to 3.8, with transition metals' the worst, and 18 bindings with a vacancy by 0.07 eV and up to 0.2, and all three heats at saturation were 0.3 to 0.7 eV too high; no compound was checked."}, "notes": ["One atom of Ga took the place of one of Ge or Si or Ti in a supercell of 96 atoms that repeats every 10.2 Å, and the atoms were relaxed in the fixed cell. Each of eight unlike sites was calculated.", "No site between the atoms was calculated. Each relaxation kept its starting symmetry, so a lower form with less would have been missed. Zero-point motion and the entropy of vibrations are left out.", "An element's sites are numbered in the order in which the structure lists them."], "values": {"replaces": "Ge", "site": ["Ge", "2e", 0.8414, 0.25, 0.0261], "heat_of_solution_from_its_element_eV": 0.03, "chemical_potential_of_the_replaced_atom_for_that_heat_from_its_element_eV": 0.0, "heat_of_solution_at_saturation_eV": 0.12, "change_of_volume_Å3_per_solute_atom": 0.4}, "structure": {"cell": {"a": 5.078, "b": 3.701, "c": 13.306, "beta": 90.22}, "sites": [["Ti", "2e", 0.1244, 0.25, 0.3367], ["Ti", "2e", 0.1334, 0.25, 0.8349], ["Ti", "2e", 0.3629, 0.25, 0.5926], ["Ti", "2e", 0.3672, 0.25, 0.0892], ["Ge", "2e", 0.6518, 0.25, 0.7735], ["Ge", "2e", 0.8376, 0.25, 0.5248], ["Ge", "2e", 0.8414, 0.25, 0.0261], ["Si", "2e", 0.6491, 0.25, 0.2731]], "relaxed_in": "r²SCAN", "starting_structure": "an ordered model of a disordered alloy, made by putting other elements into a structure from the Materials Project or the Crystallography Open Database and relaxing it with the learned potential PET-OMat"}, "ground_state": {"method": "r²SCAN", "program": "dft", "energy_above_hull_meV_per_atom": 32, "magnetic_order": "none"}, "notes_on_the_results": {"notes": ["Its heat of solution on Ge3 is 0.03 eV, counted from α-Ga (space group Cmce). That is for the growth of the host that favours the solute most, with a chemical potential, counted from the element at 0 K, of 0.00 eV for Ge, in equilibrium with solid Ti₅Ge₄ from the Materials Project and solid TiSi from the Materials Project. It would be 0.05 eV on Ge2, 0.06 eV on Si, 0.10 eV on Ge1, 2.23 eV on Ti1, 2.32 eV on Ti2, 2.36 eV on Ti3 and 2.41 eV on Ti4, in the growth that favours each. At saturation the heat on Ge3 is 0.12 eV, with chemical potentials, counted from the elements at 0 K, of −0.09 eV for Ga and 0.00 eV for Ge, in equilibrium with solid Ti₅Ge₄ from the Materials Project, solid TiSi from the Materials Project and solid TiGa₃ from the Materials Project. The higher that is, the less dissolves. The host lies 32 meV per atom above its competing phases, which set the chemical potentials. Its own atoms' are on average that much higher, and one element's may be several times that, which would shift the heats.", "Relaxing moves the nearest atoms: 2 Ge by 0.04 Å inwards on average; 7 Ti by 0.02 Å outwards on average. By the cell's stress and the host's bulk modulus, each atom of Ga would swell the crystal by 0.4 Å³, or 3% of a mean atom's volume. No moment was put on the solute."]}, "run_times": {"this_property": ["Choice of a supercell: 3 s on 16 vCPUs (AMD EPYC).", "r²SCAN single point, 19 runs: from 23 s (16 atoms, 576 k-points) to 7.2 min (96 atoms, 96 k-points) on 16 vCPUs (AMD EPYC), summing to 71 min.", "r²SCAN relaxation in a fixed cell, 16 runs (96 atoms, 12 k-points): from 87 s (4 steps) to 3.3 min (7 steps) on 16 vCPUs (AMD EPYC), summing to 33 min.", "Together these used 28 vCPU-hours.", "Its runs, timed or not, include those on the perfect crystal, but not any shared ones behind its elements' energies and its competing phases."]}}